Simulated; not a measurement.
{"formula": "GdPd2Ge2", "space_group": "I4/mmm", "property": "magnetic moments under pressure", "method": {"name": "r²SCAN, from cells of slightly less and more volume with the shape and atoms relaxed, at 0 K", "program": "dft", "known_error": "In our tests of r²SCAN on three strongly magnetic metals, the net moment's fall with pressure was within 12% of the measured one in two of them, but three times too small in YFe₂, and in 29 crystals whose d ln m/d ln V was 1 or more, another meta-GGA found no magnetic order in half, and typically differed by a factor of two in the rest."}, "notes": ["The remaining notes are on the crystal's structure and ground state.", "r²SCAN can choose the wrong magnetic order in a metal."], "values": {"log_moment_slope_with_log_volume": 0.04, "hydrostatic_bulk_modulus_GPa": 119}, "structure": {"cell": {"a": 4.258, "c": 10.14}, "sites": [["Gd", "2a", 0, 0, 0], ["Pd", "4d", 0, 0.5, 0.25], ["Ge", "4e", 0, 0, 0.3799]], "relaxed_in": "r²SCAN", "starting_structure": "a calculated one from the Materials Project"}, "ground_state": {"method": "r²SCAN", "program": "dft", "energy_above_hull_meV_per_atom": 0, "magnetic_order": "antiferromagnetic"}, "notes_on_the_results": {"notes": ["With 2% less and more volume (steps of 0.02 in ln V), and the shape and atoms relaxed, in the same magnetic order, the pressure changes by +2.48 and −2.27 GPa, which is a bulk modulus of 119 GPa. Each 1% of volume changes a by 0.44% and c by 0.13%.", "The integral of the spin density's size, which is 1.48 μB per atom, changes by −0.07% when squeezed and by +0.07% when stretched, so d ln m/d ln V is 0.04."]}, "run_times": {"this_property": ["r²SCAN relaxation in a fixed cell, 9 runs (10 atoms, 480 k-points, spin-polarised): from 21 s (1 step) to 45 s (4 steps) on 16 vCPUs, summing to 4.8 min."]}}